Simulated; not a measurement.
{"what": "Modifying a surface, as before an etch: OH replaced by Cl, on hydroxylated α-Al₂O₃(0001), with 15.3 bridging OH per nm²", "coverage": "14 exchanges in the cell, which is 10.2 per nm², or 2 for each (1×1) cell of the unreconstructed face", "series": "The coverage changes, through 1, 7, 14 and 21 in the cell.", "method": "Plane-wave PAW DFT in our DFT code, with a smooth cutoff centred on 570 eV, a Γ-centred 2×2 mesh, a dipole correction, and Gaussian smearing of 0.02 eV, extrapolated to zero. Slabs and gases were relaxed in r²SCAN+rVV10. RPBE, rev-vdW-DF2 and HSE06 are single points on the r²SCAN+rVV10 structures and lattice, and of those only rev-vdW-DF2 has dispersion. The cell keeps the untreated lattice, so a modified layer can be strained. Energies have no zero-point, thermal or spin–orbit terms, and none is a barrier. Each slab's energy had a search for lower electronic states, spin-polarised ones included (a lighter one in HSE06). Each gas is the lowest of a few shapes, in each functional's own lowest spin, which needn't be the measured ground state.", "starting_surface": "Al₄₉H₂₁O₈₄, over 137.0 Å². The slab was cut from the bulk crystal, with 4 Al–O₃–Al layers, of which the lowest is held. Each outer Al was replaced by three H. Its back is bare and relaxed.", "search": "Basin hopping with short anneals, on the learned potentials PET-MAD-XS and PET-MAD-S (1.6), which have no spin, tried 59,977 structures, with the added atoms on the surface, in its bonds and beneath it. From the lowest, 200 more were tried on another learned potential. The lowest structures at a neighbouring coverage (after a further search) and with other added elements were also tried here, first on a learned potential. The surface's own atoms could move, but none was added or lost beyond the exchange, which fixes only the net composition. A structure didn't count if a molecule had come off (but for a hydride that hydrogen bonds hold), if two like added atoms had bonded, if one lay among the held atoms, or if it stood over 6 Å above the starting top. DFT calculated 19 of them and relaxed 12, with PET-MAD-S choosing the optimiser's steps. The lowest in this cell needn't be the real surface's form, nor one that it can reach.", "known_errors": "This surface's values haven't been checked against measurements. On elemental metals, r²SCAN+rVV10 overbound 14 measured adatoms by a mean 12% of their bonds (0.41 eV), and RPBE erred by 5%. Against nine measured enthalpies of reactions among main-group gases, the bare electronic energies were off by a mean 2% (0.16 eV) in r²SCAN+rVV10, 8% in RPBE, 5% in rev-vdW-DF2 and 2% in HSE06. Against four of tungsten's fluorides, which also lack spin–orbit coupling, r²SCAN+rVV10 overbound by a mean 7% (0.9 eV). Removal energies haven't been checked against measurements, and aren't etch rates. They can jump by several eV between coverages, with how well the hole heals. Of about 1,600 whose remaining atoms another calculation also reached, a fifth were over 10% lower with the rest in its lowest known form. RPBE's removal energies can be far below the others'. In one test each on Si, TiN and HfO₂, relaxing the slabs in RPBE at its own volume raised them by 1, 5 and 19% (up to 0.65 eV), which closed under a fifth of that difference. A second search, twice as hard and from another seed, ended over 0.05 eV a cell above or below the first in 3 of 78 plain overlayers, and in 33 of 76 rebuilt layers. Those 33 differed by a median 3% of the mean reaction energy (0.04 eV), and four by over 10%. On the same structures and one k-point, VASP differed from our DFT code by a mean 0.7% in both 173 reaction energies (0.01 eV) and 100 removal energies (0.03 eV). Lower structures can still have been missed. A rebuilt layer's shift of levels depends on the structure that its search ended in, which all the methods share. In 76 such layers a second search moved it by a mean 22% (0.24 eV) in r²SCAN+rVV10, and by up to 2 eV, with a change of sign. It moved 78 plain overlayers' shifts by a mean 4%, and seven of those by 0.05 to 0.5 eV.", "lowest_structure_in_r²SCAN+rVV10": "Back bonds broken in the cell, besides those of the atoms that were exchanged: 13 (1 of them to the starting surface's bridging OH, NHₓ or F). Added atoms that lie beneath a neighbour: 3. Atoms other than H, N, O, S and halogens that lie over 1.2 Å from the starting places that they best match: 4 Al (up to 6.5 Å; 4 lifted by over 1.5 Å, and at most 5.0). New bonds among the surface's own atoms: 3 Al–O. New bonds to the starting surface's terminal groups aren't counted, though those can take part.", "reaction_energies_eV (negative is downhill)": [{"reaction": "OH(surface) + HCl(g) → Cl(surface) + H₂O(g)", "mean_from_the_starting_surface": {"r²SCAN+rVV10": 0.45, "RPBE": 0.05, "rev-vdW-DF2": 0.34, "HSE06": 0.3}, "methods_on_its_sign": "they agree", "mean_from_7_to_14_in_the_cell": {"r²SCAN+rVV10": 0.53, "RPBE": 0.08, "rev-vdW-DF2": 0.42, "HSE06": 0.35}}, {"reaction": "OH(surface) + 1/2 Cl₂(g) → Cl(surface) + 1/2 O₂(g) + 1/2 H₂(g)", "mean_from_the_starting_surface": {"r²SCAN+rVV10": 1.97, "RPBE": 1.51, "rev-vdW-DF2": 1.91, "HSE06": 1.93}, "methods_on_its_sign": "they agree"}], "taking_off_an_atom": {"about": "The energy to take one atom of the surface into the gas, alone or with ligands from within 5 Å. PET-MAD-S ranked up to 12 unlike atoms that have enough within that reach, mostly with only their own and the nearest others, and DFT relaxed what the easiest of those left behind. That had no further search, so each value is an upper bound on its reaction's energy in this cell. A lone atom was taken from a modified site. Bonds and moves are net changes, since a like atom can drop into the hole. Only these products were tried.", "from_this_surface": [{"leaves_as": "AlCl₃(g)", "its_unpaired_electrons_in_r²SCAN+rVV10": 0, "energy_eV": {"r²SCAN+rVV10": 1.4, "RPBE": 0.36, "rev-vdW-DF2": 1.24, "HSE06": 0.85}, "methods_on_the_sign": "they agree", "bonds_cut": {"Al–O": 1, "Al–Cl": 2}, "net_bonds_gained_by_the_rest": {"Al–O": 1}, "its_ligands": "It had 3 of its 3 ligands, but by the net change it left 1 of those behind, and took 1 from other atoms.", "atoms_tried": 4, "largest_move_of_the_rest_Å": 1.63}]}, "the_modified_layer": {"about": "All in r²SCAN+rVV10, as means over each group. For the surface's own atoms, two numbers are the values before and after the modification. Bonds are judged by distance. A back bond joins two of the starting surface's atoms, other than H and terminal groups, and counts as broken once it's 25% longer or another atom has gone into it. ICOHP (more negative for a stronger covalent bond, and not a bond energy) and the bond order ICOBI come from our DFT code's own, still provisional projection, and compare only between bonds of the same elements. Bader's charges are left out where their basins are in doubt. Löwdin's depend on the projection, and show only trends.", "added_atoms": [{"atoms": "7 Cl, bonded to 1 Al", "height_over_those_Å": 0.83, "Bader_charge_e": -0.81, "Löwdin_charge_e": -0.29, "Cl–Al": {"length_Å": 2.107, "range_Å": [2.07, 2.13], "ICOHP_eV": -7.07, "ICOBI": 0.86}}, {"atoms": "4 Cl, bonded to 2 Al", "height_over_those_Å": 1.3, "Bader_charge_e": -0.84, "Löwdin_charge_e": -0.17, "Cl–Al": {"length_Å": 2.307, "range_Å": [2.2, 2.44], "ICOHP_eV": -4.78, "ICOBI": 0.54}}, {"atoms": "3 Cl, bonded to 1 Al, with at least one of those over 0.6 Å above it", "height_over_those_Å": -1.15, "Bader_charge_e": -0.82, "Löwdin_charge_e": -0.29, "Cl–Al": {"length_Å": 2.168, "range_Å": [2.14, 2.22], "ICOHP_eV": -6.21, "ICOBI": 0.72}}], "lowest_and_highest_added_atom_over_the_starting_top_Å": [-0.48, 5.12], "mean_distance_to_the_nearest_like_added_atom_Å": {"Cl": 3.51}, "the_surface's_atoms": [{"atoms": "6 Al, bonded to 1 Cl of the added atoms", "rise_Å": -0.19, "Bader_charge_e": [2.6, 2.57], "change_of_Löwdin_charge_e": -0.02, "back_bonds_an_atom": {"before": 6.0, "kept": 4.0, "lost_in_the_exchange": 2.0}, "kept_back_bonds": {"to": "O", "length_Å": [1.887, 1.838], "ICOHP_eV": [-4.85, -5.16], "ICOBI": [0.403, 0.469]}}, {"atoms": "1 lifted Al, bonded to 2 Cl of the added atoms", "rise_Å": 2.36, "Bader_charge_e": [2.6, 2.54], "change_of_Löwdin_charge_e": -0.15, "back_bonds_an_atom": {"before": 6.0, "kept": 1.0, "broken": 3.0, "lost_in_the_exchange": 2.0, "new": {"O": 1.0}}, "kept_back_bonds": {"to": "O", "length_Å": [1.827, 1.813], "ICOHP_eV": [-5.49, -5.18], "ICOBI": [0.445, 0.486]}}, {"atoms": "2 lifted Al, bonded to 3 Cl of the added atoms", "rise_Å": 3.74, "Bader_charge_e": [2.6, 2.5], "change_of_Löwdin_charge_e": -0.28, "back_bonds_an_atom": {"before": 6.0, "kept": 0.0, "broken": 3.0, "lost_in_the_exchange": 3.0, "new": {"O": 1.0}}}, {"atoms": "1 lifted Al, bonded to 4 Cl of the added atoms", "rise_Å": 3.59, "Bader_charge_e": [2.6, 2.47], "change_of_Löwdin_charge_e": -0.43, "back_bonds_an_atom": {"before": 6.0, "kept": 0.0, "broken": 3.0, "lost_in_the_exchange": 3.0}}], "broken_back_bonds_in_the_cell": 13}, "levels_eV": {"about": "The edges are the highest filled and lowest empty levels on the mesh, from the vacuum over the top face. The whole slab's are often states of its untreated back. They are a thin slab's, which may be surface states, and aren't the bulk's ionisation energy or electron affinity.", "edges": {"r²SCAN+rVV10": {"before": {"whole_slab": [-5.57, -0.57]}, "after": {"whole_slab": [-8.06, -3.23]}}, "HSE06": {"before": {"whole_slab": [-6.32, -0.63]}, "after": {"whole_slab": [-8.7, -3.23]}}}, "rise_of_the_vacuum_level_over_the_held_atoms'_potential": {"r²SCAN+rVV10": 3.12, "RPBE": 3.05, "rev-vdW-DF2": 2.99, "HSE06": 3.2}}, "other_structures": {"others_that_r²SCAN+rVV10_relaxed_to_within_0.01_to_0.2_eV_a_cell": 5}, "structure": {"about": "Relaxed in r²SCAN+rVV10, in Cartesian Å, and without its 70 deepest atoms.", "cell": [[12.576, 0.0, 0.0], [-6.288, 10.891, 0.0], [0.0, 0.0, 27.0]], "added": ["Cl 1.35 4.82 14.60", "Cl -1.08 6.68 12.40", "Cl -0.81 3.21 12.29", "Cl 2.53 2.34 12.23", "Cl 1.89 9.91 11.61", "Cl 8.74 4.69 11.28", "Cl 4.55 5.24 11.16", "Cl 5.57 1.18 11.11", "Cl -0.89 8.91 9.47", "Cl 2.34 7.44 9.39", "Cl -0.99 5.05 9.31", "Cl 10.24 1.51 9.03", "Cl 6.09 8.12 9.01", "Cl 2.47 1.25 8.99"], "others": ["Al 1.32 3.96 12.71", "H 0.94 5.98 11.55", "O 1.50 5.20 11.39", "Al -1.73 4.99 11.31", "Al 0.43 10.52 10.22", "Al 2.73 5.44 10.08", "H 5.74 5.20 9.47", "H 7.93 3.34 9.47", "H 5.15 2.35 9.45", "H 8.97 5.92 9.41", "O 7.60 2.93 8.67", "O 6.26 5.13 8.65", "O 4.98 2.88 8.65", "O 7.37 0.07 8.64", "O 2.56 4.52 8.61", "O 8.80 6.43 8.60", "Al 8.15 1.51 7.79", "Al 3.48 3.11 7.78", "Al 7.15 6.33 7.75", "Al 6.27 3.63 7.54", "H -1.25 8.30 7.46", "H 1.55 7.83 7.45", "Al 0.82 10.04 7.14", "Al -2.80 6.58 7.11", "Al 1.84 5.16 7.05", "Al 10.86 2.03 6.96", "Al 5.35 8.40 6.95", "Al 2.63 0.46 6.95", "O 1.15 8.31 6.68", "O -1.50 7.77 6.67", "O 6.71 2.01 6.55", "O 4.66 4.07 6.54", "O 7.46 4.81 6.52", "O 0.29 5.70 6.49", "O 9.19 2.51 6.48", "O 5.78 6.71 6.46", "O 3.87 1.67 6.46", "O -0.53 3.17 6.46", "O -3.24 9.76 6.44", "O 3.76 8.81 6.44", "O 8.23 7.21 6.43", "O 8.41 0.15 6.43", "O -2.36 5.09 6.42", "O 2.21 3.51 6.42", "O -0.71 10.36 6.42", "O 3.00 6.30 6.40", "O 11.13 0.45 6.35", "O 6.60 9.40 6.34", "O 1.12 1.00 6.33", "Al 4.50 5.66 5.62", "Al 5.41 1.09 5.61", "Al 8.94 4.14 5.60", "Al 0.01 7.21 5.55", "Al -4.50 8.82 5.54", "Al 3.60 10.37 5.54", "Al 0.89 2.56 5.53"]}, "beyond_DFT": {"method": "The RPA is exact exchange and the random-phase approximation's correlation on PBEsol's orbitals, in our DFT code, as single points without spin on the r²SCAN+rVV10 structures, and rSE adds renormalised single excitations. The slabs have one shifted k-point, or 2×2 where that needed a large correction, and 10 Å or more of vacuum, and the response a cutoff of 200 eV, with our DFT code's own corrections for the mesh and that cutoff. A 2×2 mesh moved three such energies by at most 2%, and six with large corrections by 1 to 22% (about 0.02 eV at most). 400 eV moved three on Si(100) by about 1%. These values haven't been checked against measurements.", "k_mesh": "1×1", "reaction": "OH(surface) + HCl(g) → Cl(surface) + H₂O(g)", "mean_from_the_starting_surface_eV": {"RPA": 0.41, "RPA+rSE": 0.49}}, "run_times": ["r²SCAN+rVV10 relaxation of the starting surface in our DFT code, with other functionals' single points (154 atoms): 401 s on 16 vCPUs (AMD EPYC).", "r²SCAN+rVV10 relaxations of a gas in our DFT code, with other functionals' single points, 6 runs (2 to 4 atoms): 29 to 800 s each on 8 vCPUs (AMD EPYC).", "relaxations with the treatment undone, on the learned potential PET-MAD-S (1.6): 220 s on 16 vCPUs (AMD EPYC).", "HSE06 single points in our DFT code, from r²SCAN+rVV10's states, 2 runs (140 to 154 atoms): 37 to 67 s each on one H100.", "basin hopping on the learned potentials PET-MAD-XS and PET-MAD-S (1.6), 2 runs (140 atoms): 4,265 to 10,642 s each on 16 vCPUs (AMD EPYC, Intel Xeon).", "random changes to structures, with no calculation: 10 s on 4 vCPUs (AMD EPYC).", "relaxations with a learned potential, and not DFT, 3 runs (140 atoms): 2 to 34 s each on one shared H100.", "r²SCAN+rVV10 relaxations of a coverage's candidates in our DFT code, with other functionals' single points (140 atoms): 1,689 s on 16 vCPUs (AMD EPYC).", "basin hopping on the learned potentials PET-MAD-XS and PET-MAD-S (1.6) (140 atoms): 13,640 s on 32 vCPUs (AMD EPYC).", "r²SCAN+rVV10 relaxations of the surfaces that products leave behind, in our DFT code, with other functionals' single points, 2 runs (136 atoms): 662 to 671 s each on 16 vCPUs (AMD EPYC).", "the RPA on PBEsol's orbitals, in our DFT code, 2 runs (140 to 154 atoms): 65 to 67 s each on one H200.", "the RPA on PBEsol's orbitals, in our DFT code, 2 runs (2 to 3 atoms): 12 to 14 s each on one H100."]}